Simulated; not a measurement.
{"formula": "BaIr2Si9", "space_group": "C2/c", "property": "surface energy and band edges", "of": {"face": "(1 1 1)", "termination": "BaSi, with 4 Si at 0.57 Å beneath it as cut"}, "method": {"name": "r²SCAN on a slab, with HSE06 for the band edges that are marked so", "program": "dft", "known_error": "In our tests on ten faces, ionisation energies were on average 0.4 eV off in HSE06 and 0.8 in r²SCAN, and up to 1.1 and 1.7 too low (MgO), and seven faces' affinities 0.3 and 0.4 eV off on average, and up to 0.9 and 1.2; the surface energy is untested."}, "notes": ["The band edges given are the crystal's own.", "Broken Si–Si bonds may be left dangling, and a face that rebonds can have a far lower energy and other band edges.", "The surface stress is rough: in our test on one face of a metal, it went from 0.8 to 1.9 N/m with the mesh and the thickness.", "The slab is bare and stoichiometric. A learned potential (PET-OMat) chose its cut and starting positions, from which r²SCAN relaxed it, with its middle held. A reconstruction may have been missed.", "The values leave out spin–orbit coupling.", "The remaining notes are on the crystal's structure and ground state.", "In an intermetallic compound, boride, carbide or silicide of a transition metal, the gap in r²SCAN can be too wide as well as too narrow."], "caution": "Some of these results are doubtful; see the notes after them.", "values": {"surface_energy_J_per_m2": 1.19, "ionisation_energy_eV": 3.64, "electron_affinity_eV": 3.21, "ionisation_energy_hse06_eV": 3.76, "electron_affinity_hse06_eV": 3.09, "work_function_eV": 3.46, "gap_at_face_eV": 0.0, "tensile_surface_stress_averaged_over_directions_N_per_m": 1.3, "outer_atoms_move_out_from_slab_middle_A": {"Ba": 0.17, "Si": -0.77}}, "structure": {"cell": {"a": 6.244, "b": 21.378, "c": 6.245, "beta": 90.34}, "sites": [["Ba", "4e", 0, 0.1867, 0.25], ["Ir", "4e", 0, 0.5691, 0.25], ["Ir", "4e", 0, 0.932, 0.25], ["Si", "4e", 0, 0.7504, 0.25], ["Si", "8f", 0.0012, 0.3397, 0.9768], ["Si", "8f", 0.1278, 0.045, 0.1135], ["Si", "8f", 0.1288, 0.4556, 0.3873], ["Si", "8f", 0.2272, 0.1593, 0.7505]], "relaxed_in": "r²SCAN", "starting_structure": "a guess, made by putting other elements into another crystal's structure, and relaxing or resizing it with learned potentials", "slab": {"atoms": 120, "thickness_A": 21.6, "surface_cell": {"a": 8.86, "b": 11.14, "gamma": 78.5}}}, "ground_state": {"method": "r²SCAN", "program": "dft", "energy_above_hull_meV_per_atom": 0, "magnetic_order": "none"}, "notes_on_the_results": {"notes": ["Relaxing forms new Si–Si bonds of 2.48 Å in place of severed ones.", "It moves Si atoms by up to 1.2 Å, so the values are of a face that has rearranged, and may no longer end as it was cut.", "The face has states of its own at the Fermi level. Moments or a larger reconstruction could open a gap and lower the energy.", "The band edges in HSE06 rest on its gap for the crystal, of 0.66 eV. In our tests on eight semiconductors of Ru or Ir, HSE06's gaps were 0.3 eV wider than measured on average, and r²SCAN's were the nearer in six.", "HSE06 was run on a mesh that is coarse for a slab with no gap, so its band edges are less sure.", "The cut breaks 16.6 Ba–Si (3.40 to 3.71 Å), 6.2 Ir–Si (2.45 to 2.69 Å) and 6.2 Si–Si (2.34 to 2.40 Å) bonds per nm², for the two new faces together."]}, "run_times": {"this_property": ["The learned potential PET-OMat, first guess at the structure, which DFT may not use (24 atoms): 10 s on 4 vCPUs (AMD EPYC).", "The learned potential PET-OMat, screening and relaxations of candidate slabs, 3 runs (at most 128 atoms): from 1.8 min (1 face) to 11 min (15 faces) on 16 vCPUs (AMD EPYC), summing to 15 min.", "r²SCAN relaxation in a fixed cell, 13 runs (cell with vacuum): from 15 s (24 atoms, 16 k-points, 6 steps) to 4.2 min (120 atoms, 20 k-points, 7 steps) on 16 vCPUs, summing to 16 min.", "r²SCAN single point, 18 runs: from 11 s (24 atoms, 90 k-points) to 3.1 min (96 atoms, 49 k-points, cell with vacuum) on 16 vCPUs, summing to 17 min.", "r²SCAN single point (24 atoms, 16 k-points, cell with vacuum): 26 s on 4 vCPUs (Intel Xeon).", "r²SCAN single point with band energies, 4 runs: from 10 s (24 atoms, 60 k-points, bands at 1 k-point) to 4.6 min (120 atoms, 35 k-points, bands at 17 k-points, cell with vacuum) on 16 vCPUs, summing to 9.1 min.", "r²SCAN single point with band energies (24 atoms, 36 k-points, bands at 1 k-point): 12 s on 4 vCPUs (AMD EPYC).", "HSE06 single point with band energies (24 atoms, 36 k-points, bands at 6 k-points): 35 s on 32 vCPUs (AMD EPYC).", "HSE06 single point, 5 runs (cell with vacuum): from 69 s (24 atoms, 16 k-points) to 3.5 min (72 atoms, 6 k-points) on 16 vCPUs, summing to 10 min.", "Together these used 18 vCPU-hours.", "These runs were for 5 cuts of its faces together."]}}